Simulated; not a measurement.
{"formula": "Sm2(CN2)3", "space_group": "C2/m", "property": "electric field gradients and quadrupole couplings", "method": {"name": "r²SCAN", "program": "our DFT code", "known_error": "In our tests on 74 crystals, 83 quadrupole couplings of various elements lay typically 10% from the measured ones, and within 25% four times in five, though small ones can be far off."}, "notes": ["The gradients are for atoms at rest. Vzz is the tensor's principal value of largest size. A coupling is the size of eQVzz/h, for the isotope's tabulated quadrupole moment Q (Stone, IAEA, INDC(NDS)-0833, 2021). A site's number counts its element's sites in the structure's order.", "Any hyperfine field from the 4f moments of Sm is left out.", "The remaining notes are on the crystal's structure and ground state.", "Sm is calculated as trivalent, with its 4f electrons held in the core, so their moment and levels are left out. Its PAW file is pslibrary's, regenerated with an added f projector that was set by agreement with VASP.", "Sm's empty 4f level may really lie below the conduction band, and narrow the gap.", "The gap in r²SCAN is usually too narrow, unless a real 4f level lies inside it."], "caution": "Some of these results are doubtful; see the notes after them.", "values": {"sites": {"Sm": {"Vzz_1e21_V_per_m2": null}, "C1": {"Vzz_1e21_V_per_m2": -4.14, "asymmetry": 0.29}, "C2": {"Vzz_1e21_V_per_m2": -4.15, "asymmetry": 0.21}, "N1": {"Vzz_1e21_V_per_m2": -1.37, "asymmetry": 0.98, "isotope": "14N", "quadrupole_coupling_size_MHz": 0.676, "highest_NQR_line_MHz": 0.673}, "N2": {"Vzz_1e21_V_per_m2": 2.19, "asymmetry": 0.6, "Vzz_axis": "towards a neighbouring C", "isotope": "14N", "quadrupole_coupling_size_MHz": 1.08, "highest_NQR_line_MHz": 0.974}, "N3": {"Vzz_1e21_V_per_m2": -0.72, "asymmetry": 0.78, "Vzz_axis": "along a", "isotope": "14N", "quadrupole_coupling_size_MHz": 0.357, "highest_NQR_line_MHz": 0.338}}}, "structure": {"cell": {"a": 14.609, "b": 3.891, "c": 5.284, "beta": 96.07}, "sites": [["Sm", "4i", 0.1345, 0, 0.5722], ["C", "2a", 0, 0, 0], ["C", "4i", 0.3281, 0, 0.9048], ["N", "4i", 0.0114, 0, 0.2327], ["N", "4i", 0.3104, 0, 0.67], ["N", "4i", 0.3426, 0, 0.1345]], "relaxed_in": "r²SCAN", "starting_structure": "a calculated one from the Materials Project"}, "ground_state": {"method": "r²SCAN", "program": "our DFT code", "energy_above_hull_meV_per_atom": 0, "magnetic_order_without_4f_moments": "none"}, "notes_on_the_results": {"notes": ["In 10²¹ V/m², Vzz comes out as −4.05 (asymmetry 0.22) at Sm. That isn't given as a value, since the 4f electrons are frozen as a round shell, which leaves out their own gradient.", "By Löwdin's projections, N1's p orbital along the axis of Vzz holds 1.42 electrons, and the two across it 1.35 each on average; N2's p orbital along the axis of Vzz holds 1.31 electrons, and the two across it 1.42 each on average; N3's p orbital along the axis of Vzz holds 1.38 electrons, and the two across it 1.36 each on average. These counts move charge from anions to cations, so they compare only between sites with like neighbours, and to about 0.03 electron. In our tests an imbalance of under 0.2 electron followed the gradient poorly.", "Where the asymmetry is near 1, Vzz's sign and axis say little.", "The remaining notes are on the crystal's structure and ground state.", "Learned potentials relaxed some other structures of this formula and put them higher, and DFT didn't calculate them, so one may still be lower."]}, "run_times": {"this_property": ["Our DFT code, r²SCAN single point with electric field gradients (11 atoms, 288 k-points): 12 s on 4 vCPUs (AMD EPYC).", "Our DFT code, r²SCAN single point (11 atoms, 288 k-points): 25 s on 4 vCPUs (AMD EPYC).", "Together these used 2.5 vCPU-minutes."]}}